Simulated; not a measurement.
{"formula": "Sr2PdAlO6", "space_group": "R-3m", "property": "orbital make-up of the electronic states", "method": {"name": "r²SCAN, with Löwdin's projections of the states", "program": "our DFT code", "known_error": "In our tests on 61 crystals, our DFT code and VASP agreed within 0.05 eV on a centre and 1 point on a share nine times in ten, but another choice of orbitals often changes a share by 10 to 60% of itself, and typically moves a centre by 0.1 eV, or by 0.3 for an early metal's d and 0.7 for a metal's p."}, "notes": ["Our DFT code projects the states on free atoms' orbitals, made orthogonal by Löwdin's method, and our own script averages over energy, so counts and shares are approximate.", "A shell's centre is the mean energy of the middle 80% of its filled states, over all its element's atoms, and its marks are the means around their 10% and 90% points. Its count includes its share of the bonds, so a formally empty shell has one too.", "What a shell has below the lowest energy that is counted, as in the 2s bands of N, O and F, is left out, so its count can be short.", "Energies are from the Fermi level, and states are counted down to −12 eV. A shell may have gaps between its marks, so its centre is a mean and needn't be a level. Weight in a distant band can pull a mark far out, and the centre too.", "Densities of states are of both spins, and are converged to about 5%, except beside narrow peaks and in dips. Those at the Fermi level are averaged over about 0.1 eV, so beside a steep edge they take in its tail.", "The rest of the states lies in shells that aren't named, such as most elements' outer s, or in no orbital, as between the atoms. Most metals' empty p shells aren't projected on, so their neighbours' counts and shares take in part of that weight.", "The empty d shell of Sr is projected on for the shares, and not for the counts.", "The d shell of Sr is wide enough to take in part of the neighbours' states, so its weight at the Fermi level can be too high.", "The remaining notes are on the crystal's structure and ground state.", "Without a U, r²SCAN can turn an insulating oxide or halide with moments into a metal.", "r²SCAN can give a metal moments that are too large, or that the real one lacks, and can choose the wrong order."], "caution": "The crystal's structure or ground state is in some doubt; see the notes after the results.", "structure": {"cell": {"a": 5.512, "c": 27.669}, "sites": [["Sr", "6c", 0, 0, 0.1262], ["Sr", "6c", 0, 0, 0.2847], ["Pd", "6c", 0, 0, 0.4097], ["Al", "3a", 0, 0, 0], ["Al", "3b", 0, 0, 0.5], ["O", "18h", 0.1555, 0.8445, 0.457], ["O", "18h", 0.1599, 0.8401, 0.0387]], "relaxed_in": "r²SCAN", "starting_structure": "a calculated one from the Alexandria database"}, "values": {"filled_shells": {"Pd 4d": {"electrons_per_atom": 7.7, "centre_eV": -4.61, "lower_mark_eV": -6.3, "upper_mark_eV": -0.8}, "Al 3p": {"electrons_per_atom": 0.6, "centre_eV": -4.08, "lower_mark_eV": -6.2, "upper_mark_eV": -1.5}, "O 2p": {"electrons_per_atom": 5.1, "centre_eV": -2.5, "lower_mark_eV": -5.6, "upper_mark_eV": -0.6}}, "states_at_the_fermi_level_per_eV_per_atom": 0.21, "mean_states_per_eV_per_atom_in_ranges_from_the_fermi_level": {"−1.5 to 0 eV": 0.82, "−0.3 to 0 eV": 0.3, "0 to 0.3 eV": 0.31, "0 to 1.5 eV": 0.067}, "shares_at_the_fermi_level_percent": {"O 2p": 80, "Pd 4d": 16, "Sr 4d": 3, "the rest": 2}, "states_at_the_fermi_level_per_eV_per_atom_of_its_element": {"Sr 4d": 0.027, "Pd 4d": 0.33, "Al 3p": 0.002, "O 2p": 0.28}}, "ground_state": {"method": "r²SCAN", "program": "our DFT code", "energy_above_hull_meV_per_atom": 73, "magnetic_order": "ferromagnetic", "kind_of_order_is_decided_in_this_method": false}, "notes_on_the_results": {"notes": ["Within 1.5 eV of the Fermi level the density of states, per eV and atom and averaged over about 0.1 eV, is highest (1.15) at −0.80 eV. It stays above half of that from −2.23 to −0.28 eV, which reaches beyond those 1.5 eV. Unaveraged, it is under 0.002, as in a gap or a very light band, from about +0.33 to +1.63 eV.", "The remaining notes are on the crystal's structure and ground state.", "The magnetic order is undecided, since the lowest states are too close to rank with confidence.", "The Pd ions lie on a symmetry axis and, by a rough count from the net moment, may have their d level partly filled. Uniform strains that split it led to no clearly lower state, but no run started from a Jahn–Teller distortion that alternates from ion to ion. So r²SCAN could have missed a gap that needs such a distortion, or an order of the orbitals or charges."]}, "run_times": {"this_property": ["Our DFT code, r²SCAN single point with density of states, 2 runs (20 atoms, 8×8×8 k-mesh, 14×14×14 k-mesh for the density of states, spin-polarised): 1.8 to 2.0 min each on 16 vCPUs.", "Of these, the runs added for the analysis of the shells (methods run: r²SCAN) used 32 vCPU-minutes.", "Of these, the runs added for the analysis of the Fermi level (methods run: r²SCAN) used 28 vCPU-minutes.", "A calculation may also rest on runs that weren't added for it."]}}